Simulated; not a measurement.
{"formula": "CoPd5Se", "space_group": "P4/mmm", "property": "altermagnetism and spin splitting", "method": {"name": "r²SCAN", "program": "dft", "known_error": "Its classing of a given order agreed with a second analysis for all 137 antiferromagnets in our tests, so it is as sure as the calculated order and structure."}, "notes": ["The remaining notes are on the crystal's structure and ground state.", "r²SCAN can give a metal moments that are too large, or that the real one lacks, and can choose the wrong order."], "values": {"is_altermagnet": false, "largest_spin_moment_within_a_sphere_μB": 2.47}, "structure": {"cell": {"a": 3.947, "c": 7.022}, "sites": [["Co", "1a", 0, 0, 0], ["Pd", "1c", 0.5, 0.5, 0], ["Pd", "4i", 0, 0.5, 0.2687], ["Se", "1d", 0.5, 0.5, 0.5]], "relaxed_in": "r²SCAN", "starting_structure": "a calculated one from the Open Quantum Materials Database"}, "ground_state": {"method": "r²SCAN", "program": "dft", "energy_above_hull_meV_per_atom": 15, "magnetic_order": "antiferromagnetic"}, "notes_on_the_results": {"notes": ["In the calculated order, spins are parallel out to 5.58 Å, and opposed in all of the Co–Co pairs at 7.02 Å and in none at 7.89 Å. The real crystal's pattern can be another.", "It isn't an altermagnet, since a translation takes one spin's atoms to the other's, which makes the two spins' bands the same at every k-point. None of the orders that were searched is one."]}}